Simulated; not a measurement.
{"formula": "Gd3Mn2C6", "space_group": "P6_3/m", "property": "orbital make-up of the electronic states", "method": {"name": "r²SCAN, with Löwdin's projections of the states", "program": "our DFT code", "known_error": "In our tests on 61 crystals, our DFT code and VASP agreed within 0.05 eV on a centre and 1 point on a share nine times in ten, but another choice of orbitals often changes a share by 10 to 60% of itself, and typically moves a centre by 0.1 eV, or by 0.3 for an early metal's d and 0.7 for a metal's p."}, "notes": ["Our DFT code projects the states on free atoms' orbitals, made orthogonal by Löwdin's method, and our own script averages over energy, so counts and shares are approximate.", "A shell's centre is the mean energy of the middle 80% of its filled states, over all its element's atoms, and its marks are the means around their 10% and 90% points. Its count includes its share of the bonds, so a formally empty shell has one too.", "r²SCAN puts Gd's filled 4f states about 3 eV too high, and its empty ones too low.", "Energies are from the Fermi level, and states are counted down to −12 eV, or −17 for Gd 5d and C 2p. A shell may have gaps between its marks, so its centre is a mean and needn't be a level. Weight in a distant band can pull a mark far out, and the centre too.", "Densities of states are of both spins, and are converged to about 5%, except beside narrow peaks and in dips. Those at the Fermi level are averaged over about 0.1 eV, so beside a steep edge they take in its tail.", "The rest of the states lies in shells that aren't named, such as most elements' outer s, or in no orbital, as between the atoms. Most metals' empty p shells aren't projected on, so their neighbours' counts and shares take in part of that weight.", "The d shell of Gd is wide enough to take in part of the neighbours' states, so its weight in the filled states and at the Fermi level can be too high.", "These states are calculated without spin–orbit coupling, which would split Gd 4f.", "The remaining notes are on the crystal's structure and ground state.", "r²SCAN can give a metal moments that are too large, or that the real one lacks, and can choose the wrong order."], "structure": {"cell": {"a": 8.151, "c": 5.05}, "sites": [["Gd", "6h", 0.3828, 0.0681, 0.25], ["Mn", "2b", 0, 0, 0], ["Mn", "2c", "1/3", "2/3", 0.25], ["C", "6h", 0.0376, 0.8091, 0.25], ["C", "6h", 0.1374, 0.7171, 0.25]], "relaxed_in": "r²SCAN", "starting_structure": "a calculated one from the Materials Project"}, "values": {"filled_shells": {"Gd 5d": {"electrons_per_atom": 2.0, "centre_eV": -3.79, "lower_mark_eV": -11.0, "upper_mark_eV": -0.8}, "Gd 4f": {"electrons_per_atom": 7.1, "centre_eV": -5.31, "lower_mark_eV": -5.5, "upper_mark_eV": -5.0}, "Mn 3d": {"electrons_per_atom": 5.7, "centre_eV": -2.72, "lower_mark_eV": -6.2, "upper_mark_eV": -0.8}, "C 2p": {"electrons_per_atom": 3.2, "centre_eV": -5.25, "lower_mark_eV": -10.0, "upper_mark_eV": -1.7}}, "states_at_the_fermi_level_per_eV_per_atom": 0.22, "mean_states_per_eV_per_atom_in_ranges_from_the_fermi_level": {"−1.5 to 0 eV": 0.38, "−0.3 to 0 eV": 0.21, "0 to 0.3 eV": 0.26, "0 to 1.5 eV": 0.54}, "shares_at_the_fermi_level_percent": {"Mn 3d": 32, "Gd 5d": 29, "C 2p": 27, "Gd 4f": 4, "the rest": 8}, "states_at_the_fermi_level_per_eV_per_atom_of_its_element": {"Gd 5d": 0.23, "Gd 4f": 0.03, "Mn 3d": 0.39, "C 2p": 0.11}}, "ground_state": {"method": "r²SCAN", "program": "our DFT code", "energy_above_hull_meV_per_atom": 9, "magnetic_order": "ferrimagnetic"}, "notes_on_the_results": {"notes": ["Within 1.5 eV of the Fermi level the density of states, per eV and atom and averaged over about 0.1 eV, is highest (1.38) at the upper end of that range. Within 1.5 eV of the Fermi level it is lowest (0.20) at −0.10 eV."]}, "run_times": {"this_property": ["Our DFT code, r²SCAN single point with density of states (22 atoms, 175 k-points, 1,300-point k-mesh for the density of states, spin-polarised): 2.2 min on 16 vCPUs (AMD EPYC)."]}}